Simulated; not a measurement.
{"formula": "CrF3", "space_group": "R-3c", "property": "relaxed structure and ground state", "method": {"name": "r²SCAN", "program": "dft", "in_general": "The crystal is relaxed with density functional theory in a plane-wave PAW code, using r²SCAN, a meta-GGA functional, with spin. DFT starts from a learned potential's guess (PET-MAD or PET-OMat) where that lies near the starting structure, and from the starting structure too where the guess goes far. A few collinear magnetic orders are tried wherever a moment survives, and the relaxation keeps the starting symmetry unless such an order lowers it. All this is at 0 K, for perfectly ordered crystals, without zero-point energy, spin–orbit coupling, a Hubbard U or long-range dispersion forces."}, "values": {"volume_Å3_per_atom": 11.7, "density_g_per_cm3": 3.87, "formation_energy_eV_per_atom": -3.105, "cohesive_energy_eV_per_atom": 4.64, "band_gap_eV": 3.01, "least_direct_gap_eV": 3.01, "magnetic_order": "antiferromagnetic", "net_spin_moment_μB_per_formula_unit": 0.0, "largest_atomic_spin_moment_μB": 2.38}, "structure": {"cell": {"a": 4.947, "c": 13.251}, "sites": [["Cr", "6b", 0, 0, 0], ["F", "18e", 0.3757, 0, 0.25]], "relaxed_in": "r²SCAN", "starting_structure": "a measured one from the Crystallography Open Database", "before_relaxation": {"space_group": "R-3c", "cell": {"a": 4.986, "c": 13.214}, "sites": [["Cr", "6b", 0, 0, 0], ["F", "18e", 0.3847, 0, 0.25]]}}, "measured": ["Measured at an unlisted temperature: a = 4.986 Å and c = 13.214 Å (Acta Crystallographica B, 2004; COD 2102652). The relaxed volume is 1.3% smaller. In the measured cell, the relaxed fractional coordinates put every atom within 0.05 Å of its measured place."], "notes_on_the_results": {"notes": ["Relaxed CrF₃: space group R-3c, 8 atoms in the primitive cell, 11.70 Å³ per atom, 3.87 g/cm³", "Neighbours: Cr has 6 F at 1.91 Å [CrF₆ octahedron]. F has 2 Cr at 1.91 Å (142° apart). The shortest Cr–Cr distance is 3.61 Å.", "Formation energy: −3.105 eV per atom, from antiferromagnetic bcc Cr (space group Im-3m) and F₂ molecules.", "Cohesive energy: 4.64 eV per atom, from free atoms. The elements' own are Cr 3.49, F 0.88.", "Magnetism: antiferromagnetic, with no net moment. Spins are opposed in all of the Cr–Cr pairs at 3.61 Å and in none at 4.95 Å. The spins form alternating (001) layers, 2.2 Å apart. The pairs that F bridges at over 140° are Cr–F–Cr at 3.61 Å (142°), all opposed. The moments within atomic spheres, whose radii are about 0.4 of each atom's shortest bond and so grow with it, are Cr ±2.38 μB.", "This is the lowest state found from seven collinear starts. On the structure relaxed from parallel spins, rougher runs with fewer k-points give the states these energies in meV per Cr, by the share of Cr–Cr pairs that are opposed: this order (all at 3.60 Å and none at 4.91 Å), −11.0; 2/3 at 3.60 Å and 2/3 at 4.91 Å, −7.1; half at 3.60 Å and none at 4.91 Å, −5.0; half at 3.60 Å and 2/3 at 4.91 Å, −4.8; parallel, 0. With each relaxed and with the full k-points, this state lies 12.6 meV per Cr below parallel spins. The list leaves out further states, from −3.4 up.", "Band gap (r²SCAN): 3.01 eV, direct, at the zone-boundary point k = (0, 0.5, 1). The valence bands are as high at a point near k = (0.1, 0.37, 1.14), to within 0.01 eV. The conduction bands are as low at a point near k = (0, 0.22, 0.43), to within 0.01 eV. Here k is in the reciprocal axes of the conventional cell."]}, "run_times": {"this_calculation": ["The learned potential PET-OMat, first guess at the structure, which DFT may not use (8 atoms): 12 s on 4 vCPUs (Intel Xeon).", "r²SCAN single point, 10 runs: from 4 s (8 atoms, 108 k-points, spin-polarised) to 13 s (8 atoms, 432 k-points, spin-polarised) on 4 vCPUs, summing to 78 s.", "r²SCAN relaxation, 2 runs (8 atoms, spin-polarised, 7 steps): 5 s (100 k-points) and 7 s (108 k-points) on 4 vCPUs (AMD EPYC).", "r²SCAN single point with band energies, 2 runs (8 atoms, 432 k-points, spin-polarised): 14 s (bands at 67 k-points) and 19 s (bands at 146 k-points) on 16 vCPUs (Intel Xeon).", "Together these used 16 vCPU-minutes."]}}